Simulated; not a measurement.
{"formula": "BaV8O21", "space_group": "P-1", "property": "effective masses", "method": {"name": "r²SCAN without spin–orbit coupling or phonons, as the bare bands' conductivity masses, averaged over each edge's carriers at 300 K", "program": "The DFT code and BoltzTraP2 26.3.1"}, "notes": ["A carrier's mass is the harmonic mean over directions.", "The distance to the next band is the least at one k-point, among the states within 0.1 eV of the edge.", "Values are capped at 50 mₑ. A heavier mass is only rough, and the interpolation's noise can make it far too light.", "The calculated cell is nearly 2 copies of a smaller one. That folds the bands, so the next band can be the same one, brought from another wavevector.", "The remaining notes are on the crystal's structure and ground state.", "The gap in r²SCAN is typically 20 to 30% too narrow, by our tests."], "caution": "Some of these results are doubtful; see the notes after them.", "values": {"electron_mass_mₑ": 1.7, "electron_masses_by_direction_mₑ": {"along a": 0.63, "normal to the ac plane": 5.1, "along c": "over 50"}, "electron_density_of_states_mass_mₑ": 2.7, "effective_density_of_conduction_states_at_300_K_per_cm3": 1.1e+20, "distance_to_the_next_conduction_band_eV": 0.59, "hole_mass_mₑ": 5.8, "hole_masses_by_direction_mₑ": {"at 12° from a": 2.3, "at 12° from the normal to the ac plane": 13, "along c": "over 50"}, "hole_density_of_states_mass_mₑ": 6.2, "effective_density_of_valence_states_at_300_K_per_cm3": 3.9e+20, "distance_to_the_next_valence_band_eV": 0.03}, "structure": {"cell": {"a": 7.108, "b": 7.745, "c": 14.863, "alpha": 89.04, "beta": 89.86, "gamma": 76.87}, "sites": [["Ba", "2i", 0.2364, 0.053, 0.689], ["V", "2i", 0.0445, 0.8197, 0.9249], ["V", "2i", 0.083, 0.6637, 0.5214], ["V", "2i", 0.0712, 0.6195, 0.7293], ["V", "2i", 0.1568, 0.3772, 0.9275], ["V", "2i", 0.3426, 0.625, 0.0725], ["V", "2i", 0.4306, 0.3813, 0.269], ["V", "2i", 0.4117, 0.3397, 0.4762], ["V", "2i", 0.4553, 0.1803, 0.0753], ["O", "1a", 0, 0, 0], ["O", "1d", 0.5, 0, 0], ["O", "2i", 0.0249, 0.9098, 0.8264], ["O", "2i", 0.0319, 0.8154, 0.4455], ["O", "2i", 0.0639, 0.7698, 0.6242], ["O", "2i", 0.0959, 0.6111, 0.0335], ["O", "2i", 0.1071, 0.5716, 0.8587], ["O", "2i", 0.1423, 0.4236, 0.4667], ["O", "2i", 0.1325, 0.4251, 0.6878], ["O", "2i", 0.1727, 0.3335, 0.2611], ["O", "2i", 0.1913, 0.2344, 0.0492], ["O", "2i", 0.1931, 0.2236, 0.8555], ["O", "2i", 0.303, 0.7777, 0.1427], ["O", "2i", 0.3086, 0.765, 0.9514], ["O", "2i", 0.321, 0.6861, 0.7428], ["O", "2i", 0.3526, 0.5862, 0.523], ["O", "2i", 0.3907, 0.5706, 0.3123], ["O", "2i", 0.3927, 0.4274, 0.1408], ["O", "2i", 0.4026, 0.3872, 0.9652], ["O", "2i", 0.4324, 0.191, 0.5536], ["O", "2i", 0.4489, 0.2289, 0.3752], ["O", "2i", 0.4837, 0.0892, 0.1734]], "relaxed_in": "r²SCAN", "starting_structure": "a calculated one from the Materials Project"}, "ground_state": {"method": "r²SCAN", "program": "dft", "energy_above_hull_meV_per_atom": 7, "magnetic_order": "none"}, "notes_on_the_results": {"notes": ["Electrons: 0.63 mₑ along a, 5.11 normal to the ac plane and over 100000 along c, with a harmonic mean of 1.68. Their density-of-states mass, with all bands and valleys, is 2.72 mₑ. At the edge's own wavevector, the next band lies 0.71 eV higher. Among the states within 0.1 eV of the edge, that vertical distance falls to about 0.59 eV.", "Holes: 2.29 mₑ at 12° from a, 13.2 at 12° from the normal to the ac plane and 280 along c, with a harmonic mean of 5.81. Their density-of-states mass, with all bands and valleys, is 6.21 mₑ. At the edge's own wavevector, the next band lies 0.16 eV lower. Among the states within 0.1 eV of the edge, that vertical distance falls to about 0.03 eV.", "The gap of these bands, 1.39 eV, is well under HSE06's with spin–orbit coupling, 2.41, so their edges may be other states than the real ones, or have other shapes."], "on_the_method": {"known_error": "We have no test on bands as narrow as its holes', whose masses depend strongly on the functional, and whose real carriers often hop as small polarons."}}, "run_times": {"this_property": ["r²SCAN single point with band energies, 6 runs (60 atoms, 18 k-points): from 16 s (bands at 1 k-point) to 3.0 min (bands at 266 k-points) on 16 vCPUs (AMD EPYC), summing to 11 min.", "BoltzTraP2, band interpolation and Boltzmann transport (60 atoms, 8 bands, 530 irreducible k-points): 4 s on 4 vCPUs (AMD EPYC).", "Together these used 3.0 vCPU-hours."]}}